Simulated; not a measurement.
{"formula": "Rb2LiAlP2", "space_group": "Ibam", "property": "effective masses", "method": {"name": "r²SCAN+rVV10 without spin–orbit coupling or phonons, as the bare bands' conductivity masses, averaged over each edge's carriers at 300 K", "program": "The DFT code and BoltzTraP2 26.3.1", "known_error": "In our tests against HSE06 with spin–orbit coupling, r²SCAN's mean masses were 8% off for the electrons of 12 semiconductors and 13% off for the holes of nine, which were mostly too light."}, "notes": ["A carrier's mass is the harmonic mean over directions.", "The distance to the next band is the least at one k-point, among the states within 0.1 eV of the edge.", "Values are capped at 50 mₑ. A heavier mass is only rough, and the interpolation's noise can make it far too light.", "Coordinates of k are in the reciprocal axes of the conventional cell.", "The remaining notes are on the crystal's structure and ground state.", "The gap in r²SCAN+rVV10 is typically 20 to 30% too narrow, by our tests."], "caution": "Some of these results are doubtful; see the notes after them.", "structure": {"cell": {"a": 6.224, "b": 15.324, "c": 6.141}, "sites": [["Rb", "8j", 0.2244, 0.1756, 0], ["Li", "4a", 0, 0, 0.25], ["Al", "4b", 0.5, 0, 0.25], ["P", "8j", 0.2193, 0.4161, 0]], "relaxed_in": "r²SCAN+rVV10", "starting_structure": "a calculated one, made by putting other elements into a structure from the Materials Project or the Crystallography Open Database and relaxing it with the learned potential PET-OMat"}, "values": {"electron_mass_mₑ": 0.52, "electron_masses_by_direction_mₑ": {"along c": 0.39, "along b": 0.61, "along a": 0.65}, "electron_density_of_states_mass_mₑ": 0.91, "effective_density_of_conduction_states_at_300_K_per_cm3": 2.2e+19, "conduction_bottom_at": "near k = (0, 1, 0.41)", "distance_to_the_next_conduction_band_eV": 0.0, "hole_mass_mₑ": 1.9, "hole_masses_by_direction_mₑ": {"along c": 1.2, "along a": 1.4, "along b": "over 50"}, "hole_density_of_states_mass_mₑ": 3.7, "effective_density_of_valence_states_at_300_K_per_cm3": 1.8e+20, "valence_top_at": "near k = (0.47, 0, 0)", "distance_to_the_next_valence_band_eV": 0.42}, "ground_state": {"method": "r²SCAN+rVV10", "program": "dft", "energy_above_hull_meV_per_atom": 0, "magnetic_order": "none"}, "notes_on_the_results": {"notes": ["Holes, whose edge lies at a point near k = (0.47, 0, 0): 1.16 mₑ along c, 1.40 along a and 56 along b, with a harmonic mean of 1.88. Their density-of-states mass, with all bands and valleys, is 3.66 mₑ. At the edge's own wavevector, the next band lies 0.63 eV lower. Among the states within 0.1 eV of the edge, that vertical distance falls to about 0.42 eV.", "HSE06 puts the conduction bottom at Γ, so the electrons' masses may differ from these."]}, "run_times": {"this_property": ["r²SCAN+rVV10 single point with band energies, 6 runs (12 atoms, 32 k-points): from 5 s (bands at 40 k-points) to 11 s (bands at 258 k-points) on 16 vCPUs (AMD EPYC), summing to 50 s.", "r²SCAN+rVV10 single point with band energies (12 atoms, 32 k-points, bands at 1 k-point): 7 s on 4 vCPUs (AMD EPYC).", "BoltzTraP2, band interpolation and Boltzmann transport (12 atoms, 6 bands, 729 irreducible k-points): 24 s on 4 vCPUs (AMD EPYC).", "Together these used 15 vCPU-minutes."]}}